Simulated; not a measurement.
{"formula": "Sr2BiCrO6", "space_group": "C2/m", "property": "band gap", "method": {"name": "HSE06, without phonons or spin–orbit coupling, but for the values that name the coupling", "program": "dft", "known_error": "In our tests on 44 magnetic insulators of 3d metals, HSE06 missed the measured gap, mostly an edge of absorption, by 0.7 eV on average, and was usually too wide."}, "notes": ["The least direct gap is taken within one spin.", "That is with the moments along c, and is only an estimate, since a magnet's band edges may be other states in the two methods.", "Coordinates of k are in the reciprocal axes of the conventional cell.", "The remaining notes are on the crystal's structure and ground state.", "r²SCAN+U can choose the wrong magnetic order, or give one to a crystal that really has none."], "values": {"band_gap_eV": 1.94, "gap_type": "indirect", "valence_top_at": "zone-boundary point k = (1, 0, 0)", "conduction_bottom_at": "zone-boundary point k = (0.5, 0.5, −0.5)", "least_direct_gap_eV": 2.01, "least_direct_gap_at": "zone-boundary point k = (1, 0, 0)", "band_gap_with_spin_orbit_eV": 1.97, "sizes_of_the_largest_moments_within_atomic_spheres_μB": {"Cr": 2.46}}, "structure": {"cell": {"a": 9.822, "b": 5.672, "c": 5.75, "beta": 125.5}, "sites": [["Sr", "4i", 0.2484, 0, 0.741], ["Bi", "2a", 0, 0, 0], ["Cr", "2d", 0, 0.5, 0.5], ["O", "4i", 0.2561, 0, 0.1807], ["O", "8j", 0.0419, 0.2553, 0.298]], "relaxed_in": "r²SCAN+U (U = 1 eV on Cr)", "starting_structure": "a calculated one from the Alexandria database"}, "ground_state": {"method": "r²SCAN+U", "program": "dft", "energy_above_hull_meV_per_atom": 83, "band_gap_eV": 0.84, "band_gap_with_spin_orbit_eV": 0.87, "magnetic_order": "ferromagnetic"}, "notes_on_the_results": {"notes": ["Both edges belong to the majority spin.", "The gap with spin–orbit coupling is HSE06's, plus the 0.03 eV that the coupling adds to the gap in r²SCAN+U on this structure."]}, "run_times": {"this_property": ["HSE06 single point with band energies (10 atoms, 60 k-points, bands at 4 k-points, spin-polarised): 24 s on 16 vCPUs (AMD EPYC)."]}}